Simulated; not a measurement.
{"formula": "Sr2Ni4GeSi", "space_group": "P-3m1", "property": "relaxed structure and formation energy", "method": {"name": "r²SCAN", "program": "dft", "known_error": "On alloys and other crystals with few anions or none in our tests, it missed measured formation enthalpies by 0.05 eV per atom and volumes by 1.5% on average. Its competing phases and elements may have used any of our builds. Put on one zero, their energies agreed within 0.13 meV per atom in nine of ten, but about one magnetic run in fifty ended in another state."}, "notes": ["A learned potential took the relaxation's first steps, and DFT finished it. No distortion of lower symmetry was looked for, except any that an order of spins or orbitals brings, so the crystal may be unstable against one.", "The hull is built from a list of measured and predicted phases of these elements, in the same method. Most of those were relaxed by a learned potential and then loosely by DFT, which in a few left the potential's cell as it was.", "In our tests the cohesive energies of 22 transition metals missed by 0.4 eV per atom on average, and a compound carries its elements' errors in proportion.", "The states at the Fermi level are averaged over about 0.1 eV.", "A label such as Ni1 counts that element's sites, in the structure's order.", "Our list of phases has no other structure of this formula, so none was compared."], "structure": {"cell": {"a": 4.052, "c": 10.496}, "sites": [["Sr", "2d", "1/3", "2/3", 0.2515], ["Ni", "2d", "1/3", "2/3", 0.532], ["Ni", "2d", "1/3", "2/3", 0.9667], ["Ge", "1a", 0, 0, 0], ["Si", "1b", 0, 0, 0.5]], "relaxed_in": "r²SCAN", "before_relaxation": {"source": "a calculated one from the Open Quantum Materials Database", "space_group": "P-3m1", "cell": {"a": 4.094, "c": 10.547}, "sites": [["Sr", "2d", "1/3", "2/3", 0.2518], ["Ni", "2d", "1/3", "2/3", 0.5332], ["Ni", "2d", "1/3", "2/3", 0.965], ["Ge", "1a", 0, 0, 0], ["Si", "1b", 0, 0, 0.5]]}}, "values": {"formation_energy_eV_per_atom": -0.451, "energy_above_hull_meV_per_atom": 11, "cohesive_energy_eV_per_atom": 4.29, "band_gap_eV": 0.0, "states_at_fermi_level_per_eV_per_atom": 0.54, "unenhanced_sommerfeld_coefficient_mJ_per_K2_per_mol_of_atoms": 1.27, "density_g_per_cm3": 5.68, "volume_Å3_per_atom": 18.66, "magnetic_order": "none", "dimensions_of_bonding": 3, "is_polar": false, "nearest_neighbours_Å": {"Ni–Si": 2.36, "Ni–Ge": 2.37, "Sr–Ni": 2.94}, "neighbours": {"Sr": "8 Ni at 2.94 to 3.27 Å, 3 Si at 3.50 Å and 3 Ge at 3.53 Å", "Ni1": "3 Si at 2.36 Å, 3 Ni at 2.43 Å and 4 Sr (1 at 2.94 and 3 at 3.26 Å)", "Ni2": "3 Ge at 2.37 Å, 3 Ni at 2.44 Å and 4 Sr (1 at 2.99 and 3 at 3.27 Å)", "Ge": "6 Ni at 2.37 Å and 6 Sr at 3.53 Å", "Si": "6 Ni at 2.36 Å and 6 Sr at 3.50 Å [icosahedron]"}, "lowest_mixture_of_other_formulas": [{"formula": "Ni3Si", "space_group": "Pm-3m", "share_of_atoms": 0.5, "formation_energy_eV_per_atom": -0.437, "structure_is_from": "the Materials Project"}, {"formula": "Sr2Ge", "space_group": "Pnma", "share_of_atoms": 0.375, "formation_energy_eV_per_atom": -0.649, "structure_is_from": "the Materials Project"}, {"formula": "Ni", "share_of_atoms": 0.125}], "energy_above_that_mixture_meV_per_atom": 11}, "notes_on_the_results": {"notes": ["The formation energy is relative to fcc Sr (ferromagnetic in r²SCAN, unlike the real metal; the moments lower that metal by about 8 meV per Sr atom), ferromagnetic fcc Ni, diamond Ge and diamond Si.", "No lower state came from starting with parallel or opposed spins. The first, coarse run had moments, which died in the relaxation."]}, "run_times": {"relaxation_and_ground_state": ["The learned potential PET-OMat, first guess at the structure, which DFT may not use (8 atoms): 7 s on 4 vCPUs (Intel Xeon).", "r²SCAN single point, 11 runs (8 atoms): from 6 s (243 k-points, light settings) to 21 s (243 k-points, spin-polarised, light settings) on 4 vCPUs (AMD EPYC), summing to 2.5 min.", "r²SCAN relaxation, 3 runs (8 atoms): from 10 s (243 k-points, spin-polarised, 5 steps) to 13 s (576 k-points, 6 steps) on 16 vCPUs (AMD EPYC), summing to 36 s.", "r²SCAN single point with band energies (8 atoms, 400 k-points, bands at 206 k-points): 8 s on 16 vCPUs (AMD EPYC).", "Together these used 22 vCPU-minutes."]}}